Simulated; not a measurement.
{"formula": "Sc5WRu6", "space_group": "Cmmm", "property": "electric field gradients and quadrupole couplings", "method": {"name": "r²SCAN", "program": "dft", "known_error": "In our tests on 74 crystals, 83 quadrupole couplings of various elements lay typically 10% from the measured ones, and within 25% four times in five, though small ones can be far off."}, "notes": ["The gradients are for atoms at rest. Vzz is the tensor's principal value of largest size. A coupling is the size of eQVzz/h, for the isotope's tabulated quadrupole moment Q (Stone, IAEA, INDC(NDS)-0833, 2021). A site's number counts its element's sites in the structure's order.", "Spin–orbit coupling is left out, which can move the gradients at and beside W. In our tests it moved some heavy elements' by next to nothing, and Bi's in Bi₂Se₃ by over half.", "We haven't compared a gradient at W with measurement, so the known error doesn't cover it."], "caution": "Some of these results are doubtful; see the notes after them.", "structure": {"cell": {"a": 4.487, "b": 13.442, "c": 6.359}, "sites": [["Sc", "2a", 0, 0, 0], ["Sc", "4i", 0, 0.3333, 0], ["Sc", "4j", 0, 0.332, 0.5], ["W", "2d", 0, 0, 0.5], ["Ru", "4l", 0, 0.5, 0.2645], ["Ru", "8n", 0, 0.1601, 0.2567]], "relaxed_in": "r²SCAN", "starting_structure": "a calculated one from the Alexandria database"}, "values": {"sites": {"Sc1": {"Vzz_1e21_V_per_m2": 0.9, "asymmetry": 0.77, "Vzz_axis": "along a", "isotope": "45Sc", "quadrupole_coupling_size_MHz": 4.77, "highest_NQR_line_MHz": 0.958}, "Sc2": {"Vzz_1e21_V_per_m2": -0.47, "asymmetry": 0.04, "Vzz_axis": "along a", "isotope": "45Sc", "quadrupole_coupling_size_MHz": 2.5, "highest_NQR_line_MHz": 0.536}, "Sc3": {"Vzz_1e21_V_per_m2": 0.34, "asymmetry": 0.12, "Vzz_axis": "along c", "isotope": "45Sc", "quadrupole_coupling_size_MHz": 1.83, "highest_NQR_line_MHz": 0.392}, "W": {"Vzz_1e21_V_per_m2": -2.75, "asymmetry": 0.97}, "Ru1": {"Vzz_1e21_V_per_m2": -1.9, "asymmetry": 0.53, "isotope": "101Ru", "quadrupole_coupling_size_MHz": 21.2, "highest_NQR_line_MHz": 6.05}, "Ru2": {"Vzz_1e21_V_per_m2": -0.75, "asymmetry": 0.18, "isotope": "101Ru", "quadrupole_coupling_size_MHz": 8.3, "highest_NQR_line_MHz": 2.47}}}, "ground_state": {"method": "r²SCAN", "program": "dft", "energy_above_hull_meV_per_atom": 0, "magnetic_order": "none"}, "notes_on_the_results": {"notes": ["At Sc2, a coarser mesh of k-points changes the gradient by 9%.", "At Sc3, a coarser mesh of k-points changes the gradient by 24%.", "At W, Ru1 and Ru2, a coarser mesh of k-points may change the gradient by up to a quarter, or by 0.04 × 10²¹ V/m² where it is small.", "Where the asymmetry is near 1, Vzz's sign and axis say little."]}, "run_times": {"this_property": ["r²SCAN single point with electric field gradients, 2 runs (12 atoms): 11 s (480 k-points) and 19 s (960 k-points) on 16 vCPUs (AMD EPYC)."]}}